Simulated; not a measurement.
{"formula": "RhZn2", "space_group": "Pnma", "property": "orbital make-up of the electronic states", "method": {"name": "r²SCAN, with Löwdin's projections of the states", "program": "our DFT code", "known_error": "In our tests on 61 crystals, our DFT code and VASP agreed within 0.05 eV on a centre and 1 point on a share nine times in ten, but another choice of orbitals often changes a share by 10 to 60% of itself, and typically moves a centre by 0.1 eV, or by 0.3 for an early metal's d and 0.7 for a metal's p."}, "notes": ["Our DFT code projects the states on free atoms' orbitals, made orthogonal by Löwdin's method, and our own script averages over energy, so counts and shares are approximate.", "A shell's centre is the mean energy of the middle 80% of its filled states, over all its element's atoms, and its marks are the means around their 10% and 90% points. Its count includes its share of the bonds, so a formally empty shell has one too.", "In our tests against measurement (in arXiv:1505.05245 and arXiv:2007.11150), r²SCAN put the d states of Zn and Cd 1.6 to 3.2 eV too high.", "Energies are from the Fermi level, and states are counted down to −12 eV, or −17 for Zn 3d. A shell may have gaps between its marks, so its centre is a mean and needn't be a level. Weight in a distant band can pull a mark far out, and the centre too.", "Densities of states are of both spins, and are converged to about 5%, except beside narrow peaks and in dips. Those at the Fermi level are averaged over about 0.1 eV, so beside a steep edge they take in its tail."], "caution": "Some of these results are doubtful; see the notes after them.", "structure": {"cell": {"a": 5.185, "b": 3.958, "c": 7.902}, "sites": [["Rh", "4c", 0.1414, 0.25, 0.1182], ["Zn", "4c", 0.131, 0.25, 0.778], ["Zn", "4c", 0.1446, 0.25, 0.4444]], "relaxed_in": "r²SCAN", "starting_structure": "a calculated one from the Open Quantum Materials Database"}, "values": {"filled_shells": {"Rh 4d": {"electrons_per_atom": 8.8, "centre_eV": -2.13, "lower_mark_eV": -4.7, "upper_mark_eV": -0.8}, "Zn 3d": {"electrons_per_atom": 10.0, "centre_eV": -7.19, "lower_mark_eV": -7.8, "upper_mark_eV": -6.5}}, "states_at_the_fermi_level_per_eV_per_atom": 0.32, "mean_states_per_eV_per_atom_in_ranges_from_the_fermi_level": {"−1.5 to 0 eV": 0.82, "−0.3 to 0 eV": 0.35, "0 to 0.3 eV": 0.31, "0 to 1.5 eV": 0.24}, "shares_at_the_fermi_level_percent": {"Rh 4d": 47, "Zn 3d": 2, "the rest": 51}, "states_at_the_fermi_level_per_eV_per_atom_of_its_element": {"Rh 4d": 0.45, "Zn 3d": 0.011}}, "ground_state": {"method": "r²SCAN", "program": "our DFT code", "energy_above_hull_meV_per_atom": 9, "magnetic_order": "none"}, "notes_on_the_results": {"notes": ["Within 1.5 eV of the Fermi level the density of states, per eV and atom and averaged over about 0.1 eV, is highest (1.34) at −1.20 eV. Within 1.5 eV of the Fermi level it is lowest (0.12) at +0.85 eV.", "The rest of the states lies in shells that aren't named, such as most elements' outer s, or in no orbital, as between the atoms. At the Fermi level it is so large that the named shells are a poor description. Most metals' empty p shells aren't projected on, so their neighbours' counts and shares take in part of that weight.", "The remaining notes are on the crystal's structure and ground state.", "The crystal lies 9 meV per atom above another structure of this formula, one from Alexandria in space group Cmcm."]}, "run_times": {"this_property": ["Our DFT code, r²SCAN single point with density of states (12 atoms, 315 k-points, 1,989-point k-mesh for the density of states): 71 s on 16 vCPUs (Intel Xeon)."]}}